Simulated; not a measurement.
{"formula": "Ca3CoScO6", "space_group": "R-3c", "property": "quasiparticle band gap", "method": {"name": "G₀W₀ from r²SCAN, without phonons or spin–orbit coupling", "program": "dft", "known_error": "In our tests on nine compounds of Fe, Co, Ni, Ru or Pt without moments, whose gaps are under 3 eV, G₀W₀ from r²SCAN missed the measured gap by 0.25 eV on average, and was usually too wide."}, "notes": ["If the gap lies between d levels of Co, it is among the least sure in GW, and can change by over 0.5 eV with the functional that GW starts from.", "Excitons absorb light below this gap: by some tens of meV in a covalent semiconductor, by up to several tenths of an eV in an oxide, and by 1 to 4 eV where molecular ions or separate groups, such as NO₂⁻ or VO₄³⁻, hold them.", "The DFT code gives the quasiparticle levels, and our own scripts extrapolate them in plane waves and k-points and interpolate them onto a denser mesh of k-points.", "Coordinates of k are in the reciprocal axes of the conventional cell."], "structure": {"cell": {"a": 9.146, "c": 10.512}, "sites": [["Ca", "18e", 0.3683, 0, 0.25], ["Co", "6b", 0, 0, 0], ["Sc", "6a", 0, 0, 0.25], ["O", "36f", 0.0233, 0.178, 0.3881]], "relaxed_in": "r²SCAN+U (U = 2.3 eV on Co)", "starting_structure": "a calculated one from the Materials Project"}, "values": {"band_gap_eV": 3.73, "gap_type": "direct, or nearly so", "valence_top_at": "Γ", "conduction_bottom_at": "Γ", "least_direct_gap_eV": 3.73, "numerical_error_eV": 0.07, "quasiparticle_weight_at_valence_top": 0.71, "quasiparticle_weight_at_conduction_bottom": 0.71, "gap_between_the_same_states_in_r²SCAN_eV": 2.45, "gap_between_the_same_states_with_bare_exchange_eV": 16.8}, "ground_state": {"method": "r²SCAN+U", "program": "dft", "energy_above_hull_meV_per_atom": 0, "band_gap_eV": 3.24, "magnetic_order": "none"}, "notes_on_the_results": {"notes": ["G₀W₀ starts from r²SCAN without the U, whose gap on this structure is 2.44 eV.", "Other k-points, in another valley or along a flat band, lie so near an edge in energy that whether the gap is direct is too close to tell. Taken at face value, the valence band is 0.03 eV lower at the zone-boundary point k = (0.5, 0.5, 0) than at Γ, and the conduction band is 0.02 eV higher at the zone-boundary point k = (0.5, 0, 0.5) than at Γ.", "In r²SCAN+U the conduction-band bottom is at a point near k = (0.4, 0, 0.57), where G₀W₀'s band is too near its own bottom to tell which is lower.", "On 32 k-points, with the screening and the empty bands cut off at 100 eV, G₀W₀'s gap is an unconverged 4.02 eV. Extrapolating the mesh, from 16 and 32 points, changes that by 0.00 eV. Extrapolating the basis, by runs with harder PAW files and cutoffs of up to 260 eV on a coarser mesh, and by a remainder that is fitted to higher cutoffs in small cells, changes it by −0.29 eV. The numerical error is about ±0.07 eV, mostly from the basis.", " That shortfall comes from our incomplete basis and not from GW, since with the DFT code's basis correction, which these runs lack, it gives 1.0 eV. From HSE06 it gives 1.4 eV without that correction and 1.9 with it."]}, "run_times": {"this_property": ["G₀W₀@r²SCAN quasiparticle energies with their ground state, 4 runs (22 atoms): from 15 s (4 k-points, 670 bands, 100 eV screening cutoff) to 54 s (4 k-points, 1,316 bands, 165 eV screening cutoff) on 4 vCPUs (AMD EPYC), summing to 2.5 min.", "G₀W₀@r²SCAN quasiparticle energies with their ground state, 2 runs (22 atoms): 26 s (32 k-points, 670 bands, 100 eV screening cutoff) and 41 s (4 k-points, 2,510 bands, 260 eV screening cutoff) on 16 vCPUs (AMD EPYC).", "Together these used 28 vCPU-minutes."]}}